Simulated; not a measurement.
{"formula": "GaAs", "space_group": "P4_2/mnm", "property": "lattice thermal conductivity", "of": {"temperature_K": 300}, "method": {"name": "the phonons' Boltzmann equation with three-phonon, four-phonon and isotope scattering, and wave-like tunnelling between branches, on forces from r²SCAN+rVV10", "program": "The DFT code, phono3py 4.13 and FourPhonon 1.3, with our own scripts for the force constants", "known_error": "In our test of r²SCAN near 300 K on 44 crystals that are bonded in three dimensions, it lay typically 13% above single crystals' measured values and 50% above polycrystals', and one in ten was off by a factor of 2."}, "notes": ["The conductivity is a mean over directions, for the perfect lattice as it is at 0 K, whether or not that survives to this temperature.", "The force constants were fitted to the forces in 90 randomly displaced supercells, with Born charges found by perturbation theory with r²SCAN.", "The strongest bonds set the cubic forces' share, which says little of a loosely held atom.", "The carriers' medians are weighted by the heat that each mode carries, and that of the free path needn't be the product of the other two. These medians follow whichever modes still carry the heat, so more scattering can raise them.", "Branches are counted from the lowest at each wavevector.", "The phonons' mesh has 1,377 wavevectors, and a listed mode's share of the heat is that of all its equivalent wavevectors together. The modes nearest Γ also stand for the longer waves that the mesh misses, so their shares, and those of the lowest frequencies, depend on the mesh.", "The grains' walls are taken to scatter every phonon. The values by axis within one grain include tunnelling.", "Wavevectors q are in the reciprocal axes of the conventional cell."], "caution": "Some of these results are doubtful; see the notes after them.", "structure": {"cell": {"a": 6.891, "c": 3.998}, "sites": [["Ga", "4f", 0.1755, 0.1755, 0], ["As", "4g", 0.1832, 0.8168, 0]], "relaxed_in": "r²SCAN+rVV10", "starting_structure": "a calculated one from the Alexandria database"}, "values": {"conductivity_W_per_m_K": 22, "conductivity_by_axis_W_per_m_K": {"a": 19, "b": 19, "c": 29}, "isotopically_pure_conductivity_W_per_m_K": 23, "conductivity_in_100_nm_grains_W_per_m_K": 10, "conductivity_by_axis_within_one_100_nm_grain_W_per_m_K": {"a": 8.8, "b": 8.8, "c": 13}, "frequency_below_which_heat_is_carried_in_100_nm_grains_cm-1": {"50%": 74, "90%": 162}, "percent_of_heat_by_the_lowest_three_branches_in_100_nm_grains": 37, "lattice_thermal_diffusivity_mm2_per_s": 14, "isochoric_heat_capacity_MJ_per_m3_K": 1.62, "heat_carriers": {"median_free_path_nm": 110, "median_speed_km_per_s": 2.4, "median_lifetime_ps": 38, "percent_of_heat_capacity_that_carries_half_the_heat": 2.4}, "frequency_below_which_heat_is_carried_cm-1": {"50%": 56, "90%": 119}, "percent_of_heat_by_frequency_cm-1": {"0 to 20": 11, "20 to 40": 21, "40 to 60": 23, "60 to 80": 19, "80 to 100": 10, "100 to 120": 6, "120 to 140": 3, "140 to 160": 2, "160 to 180": 1, "over 180": 4}, "percent_of_heat_by_branch": {"1": 17, "2": 24, "3": 7, "4": 22, "5": 5, "6": 6, "7 to 24": 19}, "modes_that_carry_the_most_heat": [{"branch": 4, "at": "q = (0, 0, 1/17)", "equivalent_wavevectors": 2, "frequency_cm-1": 26, "speed_km_per_s": 5.2, "lifetime_ps": 480, "percent_of_heat": 3.2}, {"branch": 4, "at": "q = (1/9, 0, 1/17)", "equivalent_wavevectors": 8, "frequency_cm-1": 36, "speed_km_per_s": 4.7, "lifetime_ps": 120, "percent_of_heat": 2.6}, {"branch": 2, "at": "q = (1/9, 0, 0)", "equivalent_wavevectors": 4, "frequency_cm-1": 14, "speed_km_per_s": 2.5, "lifetime_ps": 730, "percent_of_heat": 2.5}, {"branch": 1, "at": "q = (1/9, 0, 1/17)", "equivalent_wavevectors": 8, "frequency_cm-1": 18, "speed_km_per_s": 2.5, "lifetime_ps": 310, "percent_of_heat": 1.8}, {"branch": 2, "at": "q = (1/9, 1/9, 1/17)", "equivalent_wavevectors": 8, "frequency_cm-1": 25, "speed_km_per_s": 2.7, "lifetime_ps": 290, "percent_of_heat": 1.7}, {"branch": 4, "at": "q = (1/9, 1/9, 1/17)", "equivalent_wavevectors": 8, "frequency_cm-1": 43, "speed_km_per_s": 4.6, "lifetime_ps": 85, "percent_of_heat": 1.6}, {"branch": 2, "at": "q = (2/9, 1/9, 1/17)", "equivalent_wavevectors": 16, "frequency_cm-1": 35, "speed_km_per_s": 2.6, "lifetime_ps": 140, "percent_of_heat": 1.4}, {"branch": 1, "at": "q = (1/9, 0, 0)", "equivalent_wavevectors": 4, "frequency_cm-1": 13, "speed_km_per_s": 2.4, "lifetime_ps": 390, "percent_of_heat": 1.3}], "heat_capacity_weighted_anharmonic_linewidth_percent_of_frequency": 0.65, "cubic_forces_at_classical_thermal_displacements_percent_of_harmonic": 18, "four_phonon_percent_of_heat_carrying_phonons_scattering": 11, "tunnelling_percent_of_conductivity": 0}, "measured": ["Measured on GaAs (F-43m): thermal conductivity 0.46 W/(cm K) (high resistivity).", "Measured on GaAs (zincblende, F-43m): thermal conductivity 0.45 W/(cm K), or 45 W/(m K).", "Measured on GaAs (F-43m): thermal conductivity 0.45 W/(cm K) (n-type).", "Measured on GaAs (F-43m): thermal conductivity 46 W/(m K) (300 K).", "Measured on GaAs (F-43m): thermal conductivity 0.46 W/(cm K), or 46 W/(m K) (high resistivity).", "Measured on GaAs (F-43m): thermal conductivity 0.44 W/(cm K)."], "ground_state": {"method": "r²SCAN+rVV10", "program": "dft", "energy_above_hull_meV_per_atom": 94, "magnetic_order": "none"}, "notes_on_the_results": {"notes": ["The conductivity would be 14% higher without four-phonon scattering, and 7% lower in the relaxation-time approximation.", "Our own correction for the longest sound waves, which phono3py's mesh samples poorly, gives 8% of the conductivity.", "By the fitted force constants, the lowest optical mode at Γ is 10 cm⁻¹, moving the atoms mostly perpendicular to c, with 54% of its kinetic energy on As and 46% on Ga; and the lowest mode of the waves that double the cell, at X, is 47 cm⁻¹, moving the atoms mostly along c, with 51% of its kinetic energy on As and 49% on Ga. Under 40 cm⁻¹ the fit can be off by tens of cm⁻¹, and can hide a weak instability. A mode can be low because its atoms are heavy, so these shares needn't show which atom is held most loosely.", "In its harmonic spectrum, by frozen waves, a mode at Γ or on the zone's boundary is too soft, beside the calculation's noise, to be sure of its frequency or that it's real.", "The remaining notes are on the crystal's structure and ground state.", "The crystal lies 94 meV per atom above another structure of this formula, a measured one (COD 9008845) in space group F-43m.", "At its size, the gap in r²SCAN+rVV10 is typically 20 to 40% too narrow, by our tests, and can be under half the real one."]}, "run_times": {"this_property": ["Drawing of randomly displaced supercells: 1 s on 4 vCPUs (Intel Xeon).", "r²SCAN+rVV10 single point, 78 runs: from 8 s (32 atoms, 2×2×2 k-mesh) to 51 s (40 atoms, 3×3×3 k-mesh) on 16 vCPUs, summing to 18 min.", "r²SCAN+rVV10 single point, 16 runs (24 atoms): from 14 s (2×2×2 k-mesh) to 31 s (12 k-points) on 4 vCPUs, summing to 6.1 min.", "r²SCAN DFPT permittivity and Born charges with their ground state (8 atoms, 128 k-points, 686-point k-mesh for the density and further k-points of its own for the field's response): 44 s on 16 vCPUs (AMD EPYC).", "phono3py and FourPhonon, phonon Boltzmann transport with three-phonon scattering and randomly sampled four-phonon processes, after a fit of force constants to given forces (8 atoms, 1,377 three-phonon q-points): 3.2 min on 16 vCPUs (AMD EPYC).", "Together these used 6.3 vCPU-hours."]}}